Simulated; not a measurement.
{"formula": "ZrNb2Fe9", "space_group": "R-3m", "property": "electric field gradients and quadrupole couplings", "method": {"name": "r²SCAN", "program": "dft", "known_error": "In our tests on 74 crystals, none a known magnet or with a U, 83 quadrupole couplings lay typically 10% from the measured ones, but small ones can be far off, and in four salts with nearly degenerate d orbitals Fe's Mössbauer splittings were mostly 1.6 to 3 times too large."}, "notes": ["The gradients are for atoms at rest. Vzz is the tensor's principal value of largest size. A coupling is the size of eQVzz/h, for the isotope's tabulated quadrupole moment Q (Stone, IAEA, INDC(NDS)-0833, 2021). A site's number counts its element's sites in the structure's order.", "At Zr, Fe1, Fe2 and Fe3, a coarser mesh of k-points may change the gradient by up to a quarter, or by 0.04 × 10²¹ V/m² where it is small.", "The gradients are those of the magnetic state, whose order, uneven filling of the orbitals or slight distortion can give a site a gradient or an asymmetry that the structure's symmetry forbids. Where it makes a site's atoms differ, the largest is given. An NQR line leaves out the hyperfine field of that order, which would split it.", "The remaining notes are on the crystal's structure and ground state.", "r²SCAN puts the magnetic metals Cr, Fe and Co too low in energy beside many of their compounds, so one that has been made can seem unstable, most of all where that element is among its competing phases.", "r²SCAN can give a metal moments that are too large, or that the real one lacks, and can choose the wrong order."], "structure": {"cell": {"a": 4.892, "c": 23.668}, "sites": [["Zr", "3a", 0, 0, 0], ["Nb", "6c", 0, 0, 0.1429], ["Fe", "3b", 0, 0, 0.5], ["Fe", "6c", 0, 0, 0.333], ["Fe", "18h", 0.1657, 0.8343, 0.2484]], "relaxed_in": "r²SCAN", "starting_structure": "a calculated one from the Alexandria database"}, "values": {"sites": {"Zr": {"Vzz_1e21_V_per_m2": 6.72, "asymmetry": 0.0, "isotope": "91Zr", "quadrupole_coupling_size_MHz": 28.6, "highest_NQR_line_MHz": 8.58}, "Nb": {"Vzz_1e21_V_per_m2": 2.04, "asymmetry": 0.0, "Vzz_axis": "along c", "isotope": "93Nb", "quadrupole_coupling_size_MHz": 15.7, "highest_NQR_line_MHz": 2.62}, "Fe1": {"Vzz_1e21_V_per_m2": -6.01, "asymmetry": 0.0}, "Fe2": {"Vzz_1e21_V_per_m2": -5.71, "asymmetry": 0.0}, "Fe3": {"Vzz_1e21_V_per_m2": -5.12, "asymmetry": 0.72}}}, "ground_state": {"method": "r²SCAN", "program": "dft", "energy_above_hull_meV_per_atom": 31, "magnetic_order": "ferrimagnetic"}, "notes_on_the_results": {"notes": ["By Löwdin's projections, Nb's d orbitals hold 4.38 electrons, and dxy + dx²−y² − (dxz + dyz)/2 − dz² is +0.01, with z along the axis of Vzz. These counts move charge from anions to cations, so they compare only between sites with like neighbours, and to about 0.03 electron. A positive imbalance makes Vzz more positive, but uneven p orbitals, which aren't counted, often outweigh it."]}, "run_times": {"this_property": ["r²SCAN single point with electric field gradients, 2 runs (12 atoms, spin-polarised): 26 s (500 k-points) and 52 s (1,323 k-points) on 16 vCPUs (AMD EPYC).", "r²SCAN single point (12 atoms, 784 k-points, spin-polarised): 39 s on 16 vCPUs (AMD EPYC).", "Together these used 31 vCPU-minutes."]}}